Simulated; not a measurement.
{"defect": "Ge in place of Si", "place": "0.2 Å into the amorphous SiO₂ from interface 1, Si₃N₄ under SiO₂", "stack": "SiO₂ on Si₃N₄", "series": ["Ge on the Si site of amorphous SiO₂ in a stack of SiO₂ on Si₃N₄, by its depth at interface 1, Si₃N₄ under SiO₂"], "model": "The clean cell has 264 atoms and is 11.3 × 11.3 Å in the plane. It repeats 14 Å of amorphous Si₃N₄ and 12 Å of amorphous SiO₂, with no vacuum. The two glasses are one small, fully bonded network, of about 2.8 g/cm³ in the nitride and 2.3 in the oxide. 7% of the nitride's atoms are H, which its band edges and permittivity leave out. The cell is one of 48 networks that were annealed by switching bonds under a model of springs, with 11 H atoms on chosen sorts of site. The learned potential PET-MAD relaxed the lowest, and r²SCAN chose among eight for a low energy, a clean gap and a usual density. The cell was aged until 47 anneals and pushes with PET-MAD proposed nothing that r²SCAN put 0.01 eV lower. r²SCAN then relaxed its atoms and its period. A real interface has many local structures, and this is only one.", "method": "Plane-wave PAW DFT in our DFT code, with waves that fade out about a cutoff of 510 eV and end at 561, the one k-point (¼, ¼, ¼) and 0.01 eV of Gaussian smearing. The meta-GGA r²SCAN and the screened hybrid HSE06 each relaxed all the atoms, at a fixed lattice. The learned potential PET-MAD, which knows no charge, relaxed 48 starts near this site and proposed 10 forms. Rough neutral single points, and then the relaxed states' orbitals, suggested which charges could be stable with the Fermi level between about -1.6 and 5.1 eV on HSE06's scale below. No charge past ±4 was tried, nor past ±2 in a cell that differs from the clean one only by an O atom or an added H. r²SCAN relaxed the likeliest forms, and some that were built by rule, with the charge 0, −1 or −2. In each charge that it held, it also relaxed any new form among the lowest two that another learned potential found from those forms and 32 or more distortions. That search had two rounds, whose starts and forms are counted together, repeats included. The second had more and other distortions, and handed up to twice as many forms to r²SCAN. HSE06 relaxed the lowest of them and further starts, with the charge 0, −1 or −2. Each charge's lowest state was then solved again, in every functional, with a free spin and a search for lower electronic states. A charge counts only if it stays at the defect. Its periodic images are removed by this study's own solution of Komsa and Pasquarello's model, with a Gaussian charge and a fitted dipole between layers of calculated permittivity, lined up at the far atoms. As a check, HSE06 relaxed each state again in a cell of twice the area, without that search. A layer's band edges are calculated apart, in the same functional on a k-mesh, and lined up by the potential at its inner atoms. They are the bulk material's, and lack a thin layer's confinement, though a monolayer's are those of the lone sheet. A crystal's have r²SCAN's shift from spin–orbit coupling, which nothing else has, and a glass's lie in the tails of its bands. No energy has vibrations or temperature.", "known_errors": "Against 10 measured levels of dangling bonds at Si and SiC under SiO₂, HSE06 was 0.58 eV off on average (28% of the gap). That failed our check, as it did no better between like cases than predicting no change. On Si its +1/0 levels were on average 0.31 eV too low (28%), and its 0/−1 levels 0.13 eV too high (12%). On SiC those of a C adatom over a second-layer C, which may not be the measured centre, were 2.01 eV too high (62%). Against 46 measured levels of main-group defects in bulk crystals, placed in the middle of such stacks' channels, HSE06 gave a value for 43, and was 0.13 eV off on average (7% of the gap). That missed our marks, but beat predicting no change between like cases. Against 24 measured levels of transition metals placed likewise, HSE06 was 0.18 eV off on average (13% of the gap). That passed our check. Against 9 measured levels in insulators, which are less surely assigned, HSE06 gave a value for 7, and was 0.54 eV off on average (8% of the insulator's calculated gap), mostly too low. That missed our marks, but beat predicting no change between like cases. Against 36 measured valence offsets at insulators, HSE06 was 0.73 eV off on average (36% of their size), mostly too low. That missed our marks, but beat predicting no change between like cases. HSE06's isotropic hyperfine couplings were a median of 22% from 9 measured ones. That missed our marks, but beat predicting no change between like cases. This stack's HSE06 barrier for holes from amorphous Si₃N₄ into amorphous SiO₂, as a mean over its interfaces, is 0.28 eV (11%) under one laboratory's measurement. At the nitride's K centre (a dangling bond on Si with three N behind it), HSE06 had the neutral's spin on that Si, as measured, at 6 of 6 sites, and the measured negative U at 2 of 6 sites (with no value at 1). The mean of its two levels was 1.22 eV too low (27% of the gap). This is no independent check. A 4×4 k-mesh moved r²SCAN's formation energies of seven defects by up to 0.03 eV (about 1%) in a stack on Si that is 12 Å wide, and a Si vacancy's by 0.18 eV (about 5%) in one of 11 Å. The search for forms had one round unless the method says two, and it can miss a lower one, above all in a glass. After one round, a harder search put some charge over 0.1 eV lower in r²SCAN in 18 of 70 random defects, by 0.55 eV on average (19% of those formation energies) and up to 1.3. After two, a third round did so in 8 of 50 others, by 0.47 eV on average (23% of those formation energies) and up to 1.0. A state with fewer than two unpaired electrons had our DFT code's light search for lower electronic states, and its standard one lowered none of 180 such states. In 139 defects, VASP's r²SCAN levels on the same structures differed by 0.02 eV on average (0.8% of the first layer's HSE06 gap).", "notes": ["The defect may have further levels in its own layer's wider gap, since a charge whose orbital lies in the bands of amorphous Si₃N₄ can't be kept on it here."], "conventions": "Edges, levels and orbitals count from each functional's own valence edge of amorphous Si₃N₄, where that layer comes nearest to the defect. A formation energy has the Fermi level there, and exchanges atoms with Ge and Si. A solid element has its r²SCAN structure, a dense k-mesh, and no spin unless it's Cr, Mn, Fe, Co or Ni. Atoms keep their numbers in the clean stack. The near atoms' places count from the defect's centre, with z across the layers. Each is at its periodic image nearest that, so a bond may cross the cell's edge. An IAO charge is an atom's charge in our DFT code's intrinsic atomic orbitals. A distortion includes any shift of whole layers against each other, which so small a cell can exaggerate.", "the_site_in_the_clean_stack_in_HSE06": {"atoms": [{"atom": "Si148", "bonds_angstrom": ["O 1.595", "O 1.633", "O 1.636", "N 1.714"], "bond_angles_degrees": [100.2, 105.3, 109.9, 112.3, 113.6, 114.7], "iao_charge": 1.76}]}, "band_edges_eV": {"HSE06": {"amorphous Si₃N₄": {"valence": 0.0, "conduction": 4.44}, "amorphous SiO₂": {"valence": -2.42, "conduction": 5.05}}, "HISS": {"amorphous Si₃N₄": {"valence": 0.0, "conduction": 5.27}, "amorphous SiO₂": {"valence": -2.64, "conduction": 5.9}}, "TASK": {"amorphous Si₃N₄": {"valence": 0.0, "conduction": 4.51}, "amorphous SiO₂": {"valence": -2.35, "conduction": 6.15}}, "r²SCAN": {"amorphous Si₃N₄": {"valence": 0.0, "conduction": 3.55}, "amorphous SiO₂": {"valence": -2.19, "conduction": 4.17}}}, "lowest held charges as the Fermi level rises through the gap of amorphous Si₃N₄": {"HSE06": ["0", "−2"], "HISS": ["0", "−2"], "TASK": ["0", "−2"], "r²SCAN": ["0", "−2"]}, "charge_transition_levels": [{"charges": "0/−1", "eV": {"HSE06": 3.87, "HISS": 4.59, "TASK": 3.44, "r²SCAN": 3.04}, "against amorphous Si₃N₄": {"in the gap": ["HSE06", "HISS", "TASK", "r²SCAN"]}, "in_HSE06": {"both_charges_can_be_the_lowest": false, "mass_weighted_distortion_angstrom_root_u": 4.8, "from the edges of amorphous Si₃N₄, eV": {"over_valence": 3.87, "under_conduction": 0.57}, "from the edges of amorphous SiO₂, eV": {"over_valence": 6.29, "under_conduction": 1.18}, "at the fixed atoms of charge −1": {"vertical_level_eV": 1.54, "relaxation_energy_eV": 2.33}, "eV in a cell of twice the area": 3.87}}, {"charges": "0/−2", "eV": {"HSE06": 3.36, "HISS": 4.03, "TASK": 2.93, "r²SCAN": 2.62}, "against amorphous Si₃N₄": {"in the gap": ["HSE06", "HISS", "TASK", "r²SCAN"]}, "in_HSE06": {"both_charges_can_be_the_lowest": true, "mass_weighted_distortion_angstrom_root_u": 9.2, "note": "The two charges differ in their bonds, so the distortion and any relaxation energy include that rebonding, which may have a barrier.", "from the edges of amorphous Si₃N₄, eV": {"over_valence": 3.36, "under_conduction": 1.09}, "from the edges of amorphous SiO₂, eV": {"over_valence": 5.78, "under_conduction": 1.69}, "eV in a cell of twice the area": 3.39}}, {"charges": "−1/−2", "eV": {"HSE06": 2.85, "HISS": 3.46, "TASK": 2.42, "r²SCAN": 2.2}, "against amorphous Si₃N₄": {"in the gap": ["HSE06", "HISS", "TASK", "r²SCAN"]}, "in_HSE06": {"both_charges_can_be_the_lowest": false, "mass_weighted_distortion_angstrom_root_u": 5.6, "note": "The two charges differ in their bonds, so the distortion and any relaxation energy include that rebonding, which may have a barrier.", "from the edges of amorphous Si₃N₄, eV": {"over_valence": 2.85, "under_conduction": 1.6}, "from the edges of amorphous SiO₂, eV": {"over_valence": 5.27, "under_conduction": 2.2}, "at the fixed atoms of charge −2": {"vertical_level_eV": 0.58, "relaxation_energy_eV": 2.26}, "eV in a cell of twice the area": 2.92}}], "U = E(q+1) + E(q−1) − 2E(q), in eV, by q": {"−1": {"HSE06": -1.02, "HISS": -1.13, "TASK": -1.02, "r²SCAN": -0.84}}, "charge_states": [{"charge": "0", "formation_energy_eV": {"HSE06": 3.5, "HISS": 3.68, "r²SCAN": 3.59}, "in_HSE06": {"net_spin_moment_mu_B": 0, "atoms": [{"atom": "Ge265", "bonds_angstrom": {"O210": 1.705, "O207": 1.748, "O254": 1.754, "N32": 1.803}, "bond_angles_degrees": [98.5, 100.8, 110.5, 114.8, 114.8, 115.9], "iao_charge": 1.62}], "new_bonds_angstrom": {"N32–Ge265": 1.8, "O207–Ge265": 1.75, "O210–Ge265": 1.7, "O254–Ge265": 1.75}, "largest_move_of_a_host_atom_angstrom": {"within 5 Å": 0.17, "beyond": 0.06}, "included_correction_for_periodic_images_eV": 0.0, "near_atoms_angstrom": {"Ge265": [0.0, 0.0, 0.0], "O210": [-1.27, 1.06, -0.43], "O207": [1.62, 0.59, -0.28], "O254": [-0.13, -0.69, 1.61], "N32": [-0.45, -1.47, -0.95], "Si146": [-0.25, -2.33, 1.68], "Si125": [0.92, -2.56, -0.97], "Si113": [2.58, 0.03, -1.49], "Si108": [-1.92, -2.26, -0.65], "N42": [2.16, -1.68, -1.72], "Si169": [-2.06, 2.4, -0.73], "N45": [1.03, -3.06, 0.68], "N34": [-1.69, -2.95, 0.93], "N59": [1.91, 0.42, -2.99], "O255": [-3.27, -1.38, -0.45], "Si144": [1.51, -1.28, -3.28], "O213": [-0.94, 3.57, -1.05]}}, "change of HSE06's formation energy in a cell of twice the area, eV": 0.0}, {"charge": "−1", "formation_energy_eV": {"HSE06": 7.37, "HISS": 8.28, "r²SCAN": 6.63}, "in_HSE06": {"net_spin_moment_mu_B": 1, "atoms": [{"atom": "Ge265", "bonds_angstrom": {"O254": 1.86, "O207": 1.863, "O210": 1.885, "N32": 1.948}, "bond_angles_degrees": [81.7, 88.3, 100.6, 107.2, 121.9, 130.8], "iao_charge": 1.17}], "new_bonds_angstrom": {"N32–Ge265": 1.95, "O207–Ge265": 1.86, "O210–Ge265": 1.88, "O254–Ge265": 1.86}, "largest_move_of_a_host_atom_angstrom": {"within 5 Å": 0.61, "beyond": 0.19}, "hirshfeld_spins": {"Ge265": 0.51, "O210": 0.16, "O254": 0.11, "O207": 0.09}, "hyperfine_couplings_MHz": [{"atom": "Ge265", "isotope": "Ge-73", "isotropic": -833.2, "principal_values": [-862.6, -819.2, -818.0]}, {"atom": "O254", "isotope": "O-17", "isotropic": -158.9, "principal_values": [-190.7, -143.5, -142.4]}, {"atom": "O207", "isotope": "O-17", "isotropic": -167.7, "principal_values": [-189.2, -157.2, -156.7]}, {"atom": "O210", "isotope": "O-17", "isotropic": -127.4, "principal_values": [-183.8, -99.6, -98.7]}], "localised_orbitals": [{"eV": 2.47, "spin": "up", "filling": 1.0, "share_on_the_near_atoms": 0.92, "largest_shares": {"Ge265": 0.47, "O210": 0.17, "O254": 0.12, "O207": 0.1}}, {"eV": 4.76, "spin": "down", "filling": 0.0, "share_on_the_near_atoms": 0.62, "largest_shares": {"Ge265": 0.28, "O210": 0.1, "O254": 0.07, "Si188": 0.07}}], "included_correction_for_periodic_images_eV": 0.17, "near_atoms_angstrom": {"Ge265": [-0.07, 0.23, 0.23], "N32": [-0.43, -1.39, -0.78], "O207": [1.72, 0.5, -0.18], "O210": [-1.46, 0.89, -0.87], "O254": [-0.14, -0.78, 1.78], "Si125": [0.89, -2.48, -0.89], "Si113": [2.58, 0.01, -1.44], "Si146": [-0.25, -2.38, 1.72], "Si108": [-1.9, -2.21, -0.58], "N42": [2.17, -1.7, -1.71], "Si169": [-2.08, 2.34, -0.83], "N45": [1.04, -3.1, 0.71], "N59": [1.92, 0.43, -2.95], "N34": [-1.7, -3.0, 0.97], "O255": [-3.29, -1.4, -0.37], "Si144": [1.5, -1.26, -3.24], "O213": [-0.94, 3.52, -1.07]}}, "change of HSE06's formation energy in a cell of twice the area, eV": 0.0}, {"charge": "−2", "formation_energy_eV": {"HSE06": 10.22, "HISS": 11.74, "r²SCAN": 8.83}, "in_HSE06": {"net_spin_moment_mu_B": 0, "atoms": [{"atom": "Ge265", "bonds_angstrom": {"O254": 1.877, "O207": 1.893, "N32": 1.99}, "bond_angles_degrees": [86.0, 98.0, 99.5], "iao_charge": 0.81}], "new_bonds_angstrom": {"N32–Ge265": 1.99, "Si127–O210": 1.78, "O207–Ge265": 1.89, "O254–Ge265": 1.88}, "largest_move_of_a_host_atom_angstrom": {"within 5 Å": 1.63, "beyond": 0.26}, "localised_orbitals": [{"eV": 1.35, "spin": "both", "filling": 1.0, "share_on_the_near_atoms": 0.91, "largest_shares": {"Ge265": 0.47, "O207": 0.09, "O254": 0.08}}], "included_correction_for_periodic_images_eV": 0.47, "near_atoms_angstrom": {"Ge265": [-0.11, 0.31, 0.24], "N32": [-0.46, -1.37, -0.77], "O207": [1.75, 0.44, -0.11], "O254": [-0.06, -0.77, 1.77], "O210": [-2.02, 0.68, -1.69], "Si125": [0.85, -2.46, -0.89], "Si146": [-0.24, -2.37, 1.7], "Si113": [2.57, 0.0, -1.4], "Si108": [-1.92, -2.18, -0.57], "Si169": [-2.06, 2.16, -0.98], "N42": [2.15, -1.71, -1.7], "N45": [1.03, -3.13, 0.71], "N59": [1.91, 0.43, -2.92], "N34": [-1.69, -3.01, 0.96], "O213": [-0.85, 3.33, -1.04], "O255": [-3.33, -1.42, -0.3], "Si144": [1.49, -1.25, -3.23]}}, "change of HSE06's formation energy in a cell of twice the area, eV": 0.07, "higher_forms_without_the_electronic_search": {"r²SCAN": [{"eV_higher": 0.39, "net_spin_moment_mu_B": 0, "new_bonds_angstrom": {"N32–Ge265": 2.0, "Si122–O207": 1.77, "O210–Ge265": 1.86, "O254–Ge265": 1.92}}, {"eV_higher": 0.5, "net_spin_moment_mu_B": 0, "new_bonds_angstrom": {"O207–Ge265": 1.91, "O210–Ge265": 1.93, "O254–Ge265": 1.87}}]}}], "to_add_to_HSE06's_formation_energies_eV": {"with Si from amorphous SiO₂ that is in equilibrium with the element O": -8.58}, "agreement_of_the_functionals": {"formation_energies_of_one_sign": "3 of 3"}, "run_times": ["r²SCAN relaxation in our DFT code (264 atoms): 37 s on 16 vCPUs (AMD EPYC).", "search of the defect's forms with the learned potential PET-MAD, 2 runs (264 atoms): 183 to 400 s each on 16 vCPUs (AMD EPYC).", "r²SCAN single point with a search for lower states in our DFT code (264 atoms): 89 s on 16 vCPUs (AMD EPYC).", "r²SCAN rough single points on the proposed forms in our DFT code, 2 runs (264 atoms): 26 to 96 s each on 16 vCPUs (AMD EPYC 9755).", "r²SCAN relaxation in our DFT code, 14 runs (264 atoms): 11 to 33 s each on one H100.", "relaxations with a learned potential, and not DFT, 6 runs (264 atoms): 6 to 16 s each on one shared H100.", "r²SCAN single point with a search for lower states in our DFT code, 3 runs (264 atoms): 11 to 16 s each on one H100.", "HSE06 relaxation in our DFT code (264 atoms): 22 s on one H200.", "HSE06 single point with a search for lower states in our DFT code (264 atoms): 29 s on one H200.", "HSE06 relaxation in our DFT code, 6 runs (264 to 528 atoms): 16 to 59 s each on one H100.", "HSE06 single point with a search for lower states in our DFT code, 6 runs (264 atoms): 29 to 244 s each on one H100.", "HISS single point with a search for lower states in our DFT code, 3 runs (264 atoms): 43 to 47 s each on one H100.", "HISS single point with a search for lower states in our DFT code (264 atoms): 62 s on one H200.", "TASK single point with a search for lower states in our DFT code, 3 runs (264 atoms): 11 to 15 s each on one H100.", "TASK single point with a search for lower states in our DFT code (264 atoms): 92 s on 16 vCPUs (AMD EPYC).", "HSE06 relaxation in our DFT code (528 atoms): 490 s on 60 vCPUs (Intel Xeon)."]}